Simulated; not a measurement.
{"formula": "Cu2CdSiTe4", "space_group": "I-42m", "property": "self-trapping of a carrier as a small polaron", "of": {"carrier": "hole"}, "method": {"name": "r²SCAN+rVV10 supercell at one k-point, searched from several distortions in PBEsol, with the carrier's self-interaction avoided by taking its energy from an orbital of the distorted, neutral cell and its forces from a run with a twentieth of it", "program": "VASP 6.6.1, with our DFT code for the permittivities", "known_error": "In 34 cases in oxides and halides, of which only three were free holes, it agreed with measurement on whether a carrier traps itself."}, "notes": ["A starting distortion around a single atom was calculated for Cu and Te, and for no other element.", "The values leave out spin–orbit coupling.", "The remaining notes are on the crystal's structure and ground state.", "r²SCAN+rVV10 puts Cu's and Ag's filled d levels too high, so such a compound's gap is typically 0.6 to 1.1 eV too narrow, and can close.", "With spin–orbit coupling a gap in r²SCAN+rVV10 is usually too narrow, so it needn't be nearer the real one than the gap without."], "values": {"trapping_energy_eV": 0.0}, "structure": {"cell": {"a": 6.116, "c": 11.785}, "sites": [["Cu", "4d", 0, 0.5, 0.25], ["Cd", "2a", 0, 0, 0], ["Si", "2b", 0, 0, 0.5], ["Te", "8i", 0.2299, 0.2299, 0.3652]], "relaxed_in": "r²SCAN+rVV10", "starting_structure": "a calculated one from the Materials Project"}, "ground_state": {"method": "r²SCAN+rVV10", "program": "our DFT code", "energy_above_hull_meV_per_atom": 8, "magnetic_order": "none"}, "notes_on_the_results": {"notes": ["The supercell has 48 atoms, and its images lie 11.3 Å apart. In that cell, at one mean-value k-point, away from Γ, VASP relaxed four starting distortions with PBEsol, in which none bound the hole, and then the likeliest of them with r²SCAN+rVV10. In r²SCAN+rVV10, at that k-point, the undistorted cell's highest filled orbital is 51% on Cu and 47% on Te, counting only what lies within spheres about the atoms.", "No self-trapped hole was found. From the likeliest starting structure it spread too far to count as localised in both functionals, even when the forces that it exerts on the atoms were artificially increased. So the trapping energy is given as 0. A large polaron, wider than the cell, isn't ruled out."]}, "run_times": {"this_property": ["Our DFT code, r²SCAN single point, 2 runs (8 atoms): 11 s (75 k-points) and 17 s (200 k-points) on 4 vCPUs (Intel Xeon).", "Our DFT code, r²SCAN single point with band energies, 2 runs (8 atoms, 5×5×5 k-mesh): 8 s (bands at 7 k-points) and 17 s (bands at 70 k-points) on 4 vCPUs (AMD EPYC).", "Our DFT code, r²SCAN DFPT Γ-point phonons, permittivity and Born charges with their ground state (8 atoms, 200 k-points, further k-points of its own for the field's response): 4.3 min on 4 vCPUs (Intel Xeon 6975P-C)."]}}